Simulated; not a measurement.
{"formula": "AgAl3", "space_group": "P2/c", "property": "orbital make-up of the electronic states", "method": {"name": "r²SCAN, with Löwdin's projections of the states", "program": "our DFT code", "known_error": "In our tests on 61 crystals, our DFT code and VASP agreed within 0.05 eV on a centre and 1 point on a share nine times in ten, but another choice of orbitals often changes a share by 10 to 60% of itself, and typically moves a centre by 0.1 eV, or by 0.3 for an early metal's d and 0.7 for a metal's p."}, "notes": ["Our DFT code projects the states on free atoms' orbitals, made orthogonal by Löwdin's method, and our own script averages over energy, so counts and shares are approximate.", "A shell's centre is the mean energy of the middle 80% of its filled states, over all its element's atoms, and its marks are the means around their 10% and 90% points. Its count includes its share of the bonds, so a formally empty shell has one too.", "Energies are from the Fermi level, and states are counted down to −12 eV, or −17 for Al 3p. A shell may have gaps between its marks, so its centre is a mean and needn't be a level. Weight in a distant band can pull a mark far out, and the centre too.", "Densities of states are of both spins, and are converged to about 5%, except beside narrow peaks and in dips. Those at the Fermi level are averaged over about 0.1 eV, so beside a steep edge they take in its tail.", "The rest of the states lies in shells that aren't named, such as most elements' outer s, or in no orbital, as between the atoms. Most metals' empty p shells aren't projected on, so their neighbours' counts and shares take in part of that weight."], "values": {"filled_shells": {"Ag 4d": {"electrons_per_atom": 9.7, "centre_eV": -6.01, "lower_mark_eV": -7.0, "upper_mark_eV": -4.5}, "Al 3p": {"electrons_per_atom": 2.2, "centre_eV": -4.44, "lower_mark_eV": -8.7, "upper_mark_eV": -0.9}}, "states_at_the_fermi_level_per_eV_per_atom": 0.34, "mean_states_per_eV_per_atom_in_ranges_from_the_fermi_level": {"−1.5 to 0 eV": 0.32, "−0.3 to 0 eV": 0.32, "0 to 0.3 eV": 0.36, "0 to 1.5 eV": 0.35}, "shares_at_the_fermi_level_percent": {"Al 3p": 58, "Ag 4d": 6, "the rest": 36}, "states_at_the_fermi_level_per_eV_per_atom_of_its_element": {"Ag 4d": 0.077, "Al 3p": 0.26}}, "structure": {"cell": {"a": 4.918, "b": 5.76, "c": 4.911, "beta": 109.87}, "sites": [["Ag", "2e", 0, 0.1359, 0.25], ["Al", "2e", 0, 0.6286, 0.25], ["Al", "2f", 0.5, 0.3776, 0.25], ["Al", "2f", 0.5, 0.8744, 0.25]], "relaxed_in": "r²SCAN", "starting_structure": "a calculated one from the Alexandria database"}, "ground_state": {"method": "r²SCAN", "program": "our DFT code", "energy_above_hull_meV_per_atom": 50, "magnetic_order": "none"}, "notes_on_the_results": {"notes": ["Within 1.5 eV of the Fermi level the density of states, per eV and atom and averaged over about 0.1 eV, is highest (0.42) at the upper end of that range. Within 1.5 eV of the Fermi level it is lowest (0.29) at −1.40 eV.", "The remaining notes are on the crystal's structure and ground state.", "Another structure of this formula, one from Alexandria in space group Pmmn, lies 44 meV per atom below the crystal."]}, "run_times": {"this_property": ["Our DFT code, r²SCAN single point with density of states (8 atoms, 384 k-points, 2,352-point k-mesh for the density of states): 29 s on 16 vCPUs (Intel Xeon)."]}}